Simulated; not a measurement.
{"formula": "Na3B6O10Cl", "space_group": "P2_12_12_1", "property": "electric field gradients and quadrupole couplings", "method": {"name": "r²SCAN", "program": "dft", "known_error": "In our tests on 74 crystals, 83 quadrupole couplings of various elements lay typically 10% from the measured ones, and within 25% four times in five, though small ones can be far off."}, "notes": ["The gradients are for atoms at rest. Vzz is the tensor's principal value of largest size. A coupling is the size of eQVzz/h, for the isotope's tabulated quadrupole moment Q (Stone, IAEA, INDC(NDS)-0833, 2021). A site's number counts its element's sites in the structure's order.", "The remaining notes are on the crystal's structure and ground state.", "The gap in r²SCAN is typically 20 to 30% too narrow, by our tests."], "caution": "Some of these results are doubtful; see the notes after them.", "values": {"sites": {"Na1": {"Vzz_1e21_V_per_m2": 1.21, "asymmetry": 0.97, "isotope": "23Na", "quadrupole_coupling_size_MHz": 3.05, "highest_NQR_line_MHz": 1.75}, "Na2": {"Vzz_1e21_V_per_m2": -0.93, "asymmetry": 0.96, "isotope": "23Na", "quadrupole_coupling_size_MHz": 2.33, "highest_NQR_line_MHz": 1.33}, "Na3": {"Vzz_1e21_V_per_m2": 1.03, "asymmetry": 0.85, "isotope": "23Na", "quadrupole_coupling_size_MHz": 2.58, "highest_NQR_line_MHz": 1.44}, "B1": {"Vzz_1e21_V_per_m2": 2.53, "asymmetry": 0.09, "isotope": "11B", "quadrupole_coupling_size_MHz": 2.48, "highest_NQR_line_MHz": 1.24}, "B2": {"Vzz_1e21_V_per_m2": 2.52, "asymmetry": 0.06, "isotope": "11B", "quadrupole_coupling_size_MHz": 2.47, "highest_NQR_line_MHz": 1.24}, "B3": {"Vzz_1e21_V_per_m2": 0.64, "asymmetry": 0.44, "isotope": "11B", "quadrupole_coupling_size_MHz": 0.632, "highest_NQR_line_MHz": 0.326}, "B4": {"Vzz_1e21_V_per_m2": 0.59, "asymmetry": 0.15, "isotope": "11B", "quadrupole_coupling_size_MHz": 0.579, "highest_NQR_line_MHz": 0.29}, "B5": {"Vzz_1e21_V_per_m2": 0.56, "asymmetry": 0.07, "isotope": "11B", "quadrupole_coupling_size_MHz": 0.55, "highest_NQR_line_MHz": 0.275}, "B6": {"Vzz_1e21_V_per_m2": 2.78, "asymmetry": 0.16, "isotope": "11B", "quadrupole_coupling_size_MHz": 2.73, "highest_NQR_line_MHz": 1.37}, "O1": {"Vzz_1e21_V_per_m2": 8.36, "asymmetry": 0.1, "isotope": "17O", "quadrupole_coupling_size_MHz": 5.18, "highest_NQR_line_MHz": 1.55}, "O2": {"Vzz_1e21_V_per_m2": 8.41, "asymmetry": 0.13, "isotope": "17O", "quadrupole_coupling_size_MHz": 5.2, "highest_NQR_line_MHz": 1.56}, "O3": {"Vzz_1e21_V_per_m2": 9.7, "asymmetry": 0.5, "isotope": "17O", "quadrupole_coupling_size_MHz": 6.0, "highest_NQR_line_MHz": 1.72}, "O4": {"Vzz_1e21_V_per_m2": 9.95, "asymmetry": 0.52, "isotope": "17O", "quadrupole_coupling_size_MHz": 6.16, "highest_NQR_line_MHz": 1.76}, "O5": {"Vzz_1e21_V_per_m2": 8.04, "asymmetry": 0.24, "isotope": "17O", "quadrupole_coupling_size_MHz": 4.98, "highest_NQR_line_MHz": 1.48}, "O6": {"Vzz_1e21_V_per_m2": 8.05, "asymmetry": 0.26, "isotope": "17O", "quadrupole_coupling_size_MHz": 4.98, "highest_NQR_line_MHz": 1.47}, "O7": {"Vzz_1e21_V_per_m2": -12.9, "asymmetry": 0.01, "isotope": "17O", "quadrupole_coupling_size_MHz": 8.0, "highest_NQR_line_MHz": 2.4}, "O8": {"Vzz_1e21_V_per_m2": 8.19, "asymmetry": 0.25, "isotope": "17O", "quadrupole_coupling_size_MHz": 5.07, "highest_NQR_line_MHz": 1.5}, "O9": {"Vzz_1e21_V_per_m2": -10.5, "asymmetry": 0.86, "isotope": "17O", "quadrupole_coupling_size_MHz": 6.53, "highest_NQR_line_MHz": 1.76}, "O10": {"Vzz_1e21_V_per_m2": 8.11, "asymmetry": 0.19, "isotope": "17O", "quadrupole_coupling_size_MHz": 5.02, "highest_NQR_line_MHz": 1.5}, "Cl": {"Vzz_1e21_V_per_m2": -2.82, "asymmetry": 0.63, "Vzz_axis": "at 58° to its shortest bond (to Na)", "isotope": "35Cl", "quadrupole_coupling_size_MHz": 5.56, "highest_NQR_line_MHz": 2.96}}}, "structure": {"cell": {"a": 7.454, "b": 9.893, "c": 12.788}, "sites": [["Na", "4a", 0.028, 0.2388, 0.2535], ["Na", "4a", 0.0556, 0.2081, 0.7577], ["Na", "4a", 0.0907, 0.9919, 0.0638], ["B", "4a", 0.0137, 0.7281, 0.9744], ["B", "4a", 0.0271, 0.265, 0.9794], ["B", "4a", 0.1203, 0.4973, 0.9325], ["B", "4a", 0.2407, 0.6306, 0.5893], ["B", "4a", 0.2538, 0.3684, 0.5907], ["B", "4a", 0.2555, 0.5, 0.7568], ["O", "4a", -0.0032, 0.1138, 0.5845], ["O", "4a", 0.0201, 0.3735, 0.9145], ["O", "4a", 0.0648, 0.6497, 0.5435], ["O", "4a", 0.0749, 0.3432, 0.5522], ["O", "4a", 0.1205, 0.7374, 0.0617], ["O", "4a", 0.1356, 0.2598, 0.066], ["O", "4a", 0.1843, 0.4991, 0.0449], ["O", "4a", 0.23, 0.6186, 0.7033], ["O", "4a", 0.2242, 0.4961, 0.363], ["O", "4a", 0.2425, 0.6213, 0.2052], ["Cl", "4a", 0.1745, 0.9793, 0.2766]], "relaxed_in": "r²SCAN", "starting_structure": "a measured one from the Crystallography Open Database"}, "ground_state": {"method": "r²SCAN", "program": "dft", "energy_above_hull_meV_per_atom": 0, "magnetic_order": "none"}, "notes_on_the_results": {"notes": ["By Löwdin's projections, Cl's p orbital along the axis of Vzz holds 1.94 electrons, and the two across it 1.91 each on average. These counts move charge from anions to cations, so they compare only between sites with like neighbours, and to about 0.03 electron. In our tests an imbalance of under 0.2 electron followed the gradient poorly.", "Where the asymmetry is near 1, Vzz's sign and axis say little."]}, "run_times": {"this_property": ["r²SCAN single point with electric field gradients (80 atoms, 54 k-points): 40 s on 16 vCPUs (Intel Xeon).", "r²SCAN single point (80 atoms, 54 k-points): 1.8 min on 16 vCPUs (Intel Xeon).", "Together these used 39 vCPU-minutes."]}}